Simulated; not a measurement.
{"formula": "TiGaAl", "space_group": "I4_1/amd", "property": "electric field gradients and quadrupole couplings", "method": {"name": "r²SCAN", "program": "dft", "known_error": "In our tests on 74 crystals, 83 quadrupole couplings of various elements lay typically 10% from the measured ones, and within 25% four times in five, though small ones can be far off."}, "notes": ["The gradients are for atoms at rest. Vzz is the tensor's principal value of largest size. A coupling is the size of eQVzz/h, for the isotope's tabulated quadrupole moment Q (Stone, IAEA, INDC(NDS)-0833, 2021)."], "caution": "Some of these results are doubtful; see the notes after them.", "structure": {"origin_choice": 2, "cell": {"a": 3.938, "c": 24.096}, "sites": [["Ti", "8e", 0, 0.25, 0.2984], ["Ga", "8e", 0, 0.25, 0.1247], ["Al", "8e", 0, 0.25, 0.7874]], "relaxed_in": "r²SCAN", "starting_structure": "a calculated one from the Open Quantum Materials Database"}, "values": {"sites": {"Ti": {"Vzz_1e21_V_per_m2": -1.53, "asymmetry": 0.65, "isotope": "49Ti", "quadrupole_coupling_size_MHz": 9.13, "highest_NQR_line_MHz": 1.87}, "Ga": {"Vzz_1e21_V_per_m2": 8.47, "asymmetry": 0.01, "isotope": "69Ga", "quadrupole_coupling_size_MHz": 35.0, "highest_NQR_line_MHz": 17.5}, "Al": {"Vzz_1e21_V_per_m2": 1.94, "asymmetry": 0.75, "Vzz_axis": "along c", "isotope": "27Al", "quadrupole_coupling_size_MHz": 6.88, "highest_NQR_line_MHz": 1.9}}}, "ground_state": {"method": "r²SCAN", "program": "dft", "energy_above_hull_meV_per_atom": 0, "magnetic_order": "none"}, "notes_on_the_results": {"notes": ["By Löwdin's projections, Al's p orbital along the axis of Vzz holds 0.68 electrons, and the two across it 0.82 each on average. These counts move charge from anions to cations, so they compare only between sites with like neighbours, and to about 0.03 electron. In our tests an imbalance of under 0.2 electron followed the gradient poorly.", "At Ti and Ga, a coarser mesh of k-points may change the gradient by up to a quarter, or by 0.04 × 10²¹ V/m² where it is small."]}, "run_times": {"this_property": ["r²SCAN single point with electric field gradients (12 atoms, 1,024 k-points): 8 s on 16 vCPUs (AMD EPYC).", "r²SCAN single point with electric field gradients (12 atoms, 484 k-points): 16 s on 4 vCPUs (AMD EPYC).", "r²SCAN single point (12 atoms, 484 k-points): 24 s on 4 vCPUs (AMD EPYC).", "Together these used 4.8 vCPU-minutes."]}}